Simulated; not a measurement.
{"formula": "Cu2SeS", "space_group": "I-42d", "property": "band gap", "method": {"name": "HSE06, without phonons or spin–orbit coupling", "program": "dft", "known_error": "In our tests HSE06 closed several narrow gaps, of up to 0.3 eV, and an optical one of 0.75 eV. A zero can also be false where the real crystal has a lower symmetry."}, "notes": ["The calculation keeps the crystal's symmetry, so it could miss a gap that needs orbitals or charges to order, or atoms to pair."], "structure": {"cell": {"a": 5.293, "c": 10.639}, "sites": [["Cu", "8d", 0.272, 0.25, 0.125], ["Se", "4a", 0, 0, 0], ["S", "4b", 0, 0, 0.5]], "relaxed_in": "r²SCAN", "starting_structure": "a calculated one from the Alexandria database"}, "values": {"band_gap_eV": 0.0}, "ground_state": {"method": "r²SCAN", "program": "dft", "energy_above_hull_meV_per_atom": 18, "band_gap_eV": 0.0, "magnetic_order": "none"}, "run_times": {"this_property": ["HSE06 single point with band energies (8 atoms, 5×5×5 k-mesh, bands at 9 k-points): 40 s on 16 vCPUs (AMD EPYC).", "HSE06 single point (8 atoms, 5×5×5 k-mesh): 20 s on 16 vCPUs (AMD EPYC).", "Together these used 16 vCPU-minutes."]}}